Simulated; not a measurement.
{"formula": "CaZn7O8", "space_group": "P3m1", "property": "Seebeck coefficient against doping and temperature", "of": {"carriers": "electrons"}, "method": {"name": "Boltzmann equation at a constant relaxation time, on r²SCAN's bands with spin–orbit coupling", "program": "The DFT code and BoltzTraP2 26.3.1", "known_error": "In our only tests with gaps over 1 eV in r²SCAN, on three oxides and TiCoSb, whose gaps reach 2.2 eV, it fell short of all 14 measured coefficients, typically by a third."}, "notes": ["BoltzTraP2 interpolated the bands from 61 k-points that symmetry leaves distinct, and misses further points near the edges by about 1 meV.", "Each mass is that of one parabolic band with as many electrons and the same conductivity or Seebeck coefficient.", "The values without an axis are for grains of all orientations side by side.", "While one sign of carrier conducts, the coefficient depends on how the relaxation time changes with energy, and not on its length. The second set of values has scattering in proportion to the density of states, which in doped crystals missed measurements by more, nearly always falling short, and sometimes had the wrong sign.", "The highest power factor is sought among the dopings of 10¹⁷ to 10²¹ per cm³ that give the coefficient the carriers' own sign, and leave the Fermi level within 0.5 eV of the gap.", "Doping only moves the Fermi level in the static crystal's bands, which is crude at 10²¹ per cm³. Phonon drag and polarons are left out, and whether the crystal can be so doped or so heated isn't calculated.", "The remaining notes are on the crystal's structure and ground state.", "The gap of an oxide of Zn, Cd, In or tetravalent Sn in r²SCAN is often half the real one."], "caution": "Some of these results are doubtful; see the notes after them.", "structure": {"cell": {"a": 6.603, "c": 5.249}, "sites": [["Ca", "1a", 0, 0, 0], ["Zn", "1b", "1/3", "2/3", 0.4979], ["Zn", "3d", 0.5001, 0.4999, 0.9969], ["Zn", "3d", 0.8285, 0.1715, 0.5015], ["O", "1a", 0, 0, 0.4311], ["O", "1b", "1/3", "2/3", 0.88], ["O", "3d", 0.4987, 0.5013, 0.3769], ["O", "3d", 0.8196, 0.1804, 0.8735]], "relaxed_in": "r²SCAN", "starting_structure": "a calculated one, made by putting other elements into a structure from the Materials Project or the Crystallography Open Database and relaxing it with the learned potential PET-OMat"}, "values": {"net_doping_per_cm3": [1e+18, 1e+19, 1e+20, 1e+21], "seebeck_coefficient_microvolt_per_K": {"300 K": [-307, -131, -36, null], "600 K": [-398, -209, -70, null], "900 K": [-454, -260, -102, null]}, "seebeck_coefficient_with_scattering_by_density_of_states_microvolt_per_K": {"300 K": [-256, -92, -17, null], "600 K": [-344, -159, -36, null], "900 K": [-397, -206, -57, null]}, "seebeck_coefficient_by_axis_microvolt_per_K": {"a": {"300 K": [-307, -131, -36, null], "600 K": [-398, -209, -70, null], "900 K": [-454, -260, -101, null]}, "c": {"300 K": [-307, -131, -36, null], "600 K": [-398, -209, -71, null], "900 K": [-454, -261, -102, null]}}, "conductivity_over_relaxation_time_1e18_per_ohm_m_s": {"300 K": [0.12, 1.1, 9.5, null], "600 K": [0.11, 1.1, 9.3, null], "900 K": [0.1, 1.0, 9.1, null]}, "conductivity_over_relaxation_time_by_axis_1e18_per_ohm_m_s": {"a": {"300 K": [0.12, 1.1, 9.6, null], "600 K": [0.11, 1.1, 9.4, null], "900 K": [0.11, 1.0, 9.2, null]}, "c": {"300 K": [0.11, 1.1, 9.2, null], "600 K": [0.11, 1.0, 9.0, null], "900 K": [0.1, 0.99, 8.8, null]}}, "undoped_seebeck_coefficient_microvolt_per_K": {"900 K": -726}, "undoped_seebeck_coefficient_with_scattering_by_density_of_states_microvolt_per_K": {"900 K": -824}, "undoped_seebeck_coefficient_by_axis_microvolt_per_K": {"a": {"900 K": -724}, "c": {"900 K": -730}}, "undoped_conductivity_over_relaxation_time_1e18_per_ohm_m_s": {"900 K": 0.00076}, "undoped_conductivity_over_relaxation_time_by_axis_1e18_per_ohm_m_s": {"a": {"900 K": 0.00077}, "c": {"900 K": 0.00073}}, "undoped_carriers_of_each_sign_per_cm3": {"900 K": 6800000000000000.0}, "fermi_level_above_the_conduction_band_bottom_eV": {"300 K": [-0.02, 0.06, 0.3, null], "600 K": [-0.11, 0.03, 0.29, null], "900 K": [-0.21, -0.02, 0.27, null]}, "conductivity_mass_in_electron_masses": {"300 K": [0.24, 0.25, 0.3, null], "600 K": [0.26, 0.26, 0.3, null], "900 K": [0.27, 0.28, 0.31, null]}, "seebeck_mass_in_electron_masses": {"300 K": [0.23, 0.23, 0.26, null], "600 K": [0.24, 0.24, 0.26, null], "900 K": [0.24, 0.25, 0.26, null]}, "highest_power_factor_over_relaxation_time_1e10_W_per_m_K2_s": {"300 K": 1.9, "600 K": 5.4, "900 K": 9.7}, "doping_at_that_power_factor_per_cm3": {"300 K": 1e+19, "600 K": 3e+19, "900 K": 6e+19}, "seebeck_coefficient_at_that_power_factor_microvolt_per_K": {"300 K": -131, "600 K": -133, "900 K": -134}, "gap_of_these_bands_eV": 1.53}, "ground_state": {"method": "r²SCAN", "program": "dft", "energy_above_hull_meV_per_atom": 39, "magnetic_order": "none"}, "notes_on_the_results": {"notes": ["The bands have a gap of 1.53 eV, against a gap of 1.55 eV without spin–orbit coupling.", "Within 0.3 eV of their bottom, the conduction bands have minima at Γ (one valley).", "The undoped values hang on the gap, and the coefficient above all on the assumption that electrons and holes have the same relaxation time. At 900 K they hold only for a perfect crystal, since a real one's defects can outnumber so few carriers. At 900 K the coefficient can be tens of μV/K off, since the sums count no state over 18 kT from the Fermi level. At 300 and 600 K the gap is too wide for the sums to give them.", "A null Seebeck coefficient at one doping is where the Fermi level would lie over 0.5 eV beyond the gap, which wasn't calculated."]}, "run_times": {"this_property": ["r²SCAN+SOC single point with band energies, 3 runs (16 atoms, 60 k-points): from 14 s (bands at 18 k-points) to 19 s (bands at 32 k-points) on 16 vCPUs (AMD EPYC), summing to 51 s.", "BoltzTraP2, band interpolation and Boltzmann transport (16 atoms, 24 bands, 61 irreducible k-points): 9 s on 4 vCPUs (AMD EPYC).", "BoltzTraP2, band interpolation and search for valleys (16 atoms, 24 bands, 61 irreducible k-points): 2 s on 4 vCPUs (AMD EPYC).", "Together these used 14 vCPU-minutes."]}}